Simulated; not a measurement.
{"formula": "Sc3PuS6", "space_group": "P2_1/m", "property": "band gap", "method": {"name": "HSE06, without phonons or spin–orbit coupling", "program": "dft", "known_error": "We have no test on such magnets, and in our tests on four magnetic dioxides of actinides HSE06 missed the measured gap by 0.3 eV on average."}, "notes": ["Whether the gap is direct is judged in the zone of the magnetic cell, which is twice as large as the crystal's primitive cell and folds its bands.", "HSE06 with spin–orbit coupling isn't set up here for magnets.", "Spin–orbit coupling, which is left out, splits a partly filled f shell, and may change this gap markedly.", "The remaining notes are on the crystal's structure and ground state.", "A partly filled 5f shell has several states in r²SCAN, and a calculation can end in one that is up to 0.1 eV per atom above the lowest, with another gap and another ranking of the magnetic orders.", "r²SCAN puts the filled 5f levels of plutonium too high and the empty ones too low, so the real gap may be much wider than r²SCAN's.", "The ground state's band edges weren't searched for again with spin–orbit coupling, so its gap with that may be too wide. The ground state's two gaps alone don't show whether spin–orbit coupling has inverted the bands.", "r²SCAN can choose the wrong magnetic order, or give one to a crystal that really has none."], "caution": "The crystal's structure or ground state is in some doubt; see the notes after the results.", "structure": {"cell": {"a": 10.652, "b": 3.788, "c": 10.824, "beta": 109.18}, "sites": [["Sc", "2e", 0.055, 0.25, 0.1633], ["Sc", "2e", 0.3411, 0.25, 0.9128], ["Sc", "2e", 0.8219, 0.25, 0.4992], ["Pu", "2e", 0.447, 0.25, 0.3041], ["S", "2e", 0.0237, 0.25, 0.387], ["S", "2e", 0.108, 0.25, 0.9421], ["S", "2e", 0.3753, 0.25, 0.5368], ["S", "2e", 0.581, 0.25, 0.9104], ["S", "2e", 0.7013, 0.25, 0.2482], ["S", "2e", 0.7715, 0.25, 0.7322]], "relaxed_in": "r²SCAN", "starting_structure": "a calculated one from the Alexandria database"}, "values": {"band_gap_eV": 1.47, "gap_type": "direct", "least_direct_gap_eV": 1.47, "band_gap_with_spin_orbit_eV": null}, "ground_state": {"method": "r²SCAN", "program": "dft", "energy_above_hull_meV_per_atom": 16, "band_gap_eV": 0.6, "band_gap_with_spin_orbit_eV": 0.35, "magnetic_order": "antiferromagnetic", "kind_of_order_is_decided_in_this_method": false}, "notes_on_the_results": {"notes": ["The remaining notes are on the crystal's structure and ground state.", "The ground state's moments on plutonium are the spins alone, without the orbital moments that spin–orbit coupling brings. The real moments on plutonium, and their order, may be quite different, or they may vanish.", "The magnetic order is undecided, since the lowest states are too close to rank with confidence.", "The gap depends on the order: in r²SCAN and on the same k-points, another state, with a net moment of 5.0 μB per formula unit, has a gap that is 0.12 eV narrower."]}, "run_times": {"this_property": ["HSE06 single point with band energies, 2 runs (40 atoms, 10 k-points, bands at 10 k-points, spin-polarised): 34 to 38 min each on 32 vCPUs (Intel Xeon).", "PBEsol+U single point, 2 runs (40 atoms, 6 k-points, spin-polarised): 92 s to 3.0 min each on 4 vCPUs (Intel Xeon).", "PBEsol+U search for the lowest filling of the orbitals (40 atoms, 6 k-points, spin-polarised, light settings): 5.4 min on 16 vCPUs (AMD EPYC).", "Together these used 40 vCPU-hours."]}}